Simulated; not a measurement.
{"property": "binding energies and charge levels of a defect pair", "host": "zinc-blende InP", "formula": "InP", "space_group": "F-43m", "defect": "Be on a site of In next to Zn on a site of In", "symbol": "Be_In–Zn_In", "method": "The defects' values and the gaps are calculated by DFT, and not measured. The main ones are the hybrid HSE06's, with r²SCAN's beside them where those were obtained. The program is the DFT code, a plane-wave PAW code, at 420 eV, with one mean-value k-point in each supercell. In every functional the cell is held at r²SCAN's lattice, and the host's sites and the distances between them are r²SCAN's. At each charge r²SCAN relaxed many starts in the small cell (sites, bonds made or broken, spins and random moves), and the best of those in the main cell. HSE06 then relaxed the best few at the charges that might be stable, with further starts where a carrier might settle on one atom. In the main cell the lowest states' energies add r²SCAN's change from that k-point to a 2×2×2 mesh. Charged cells have Kumagai and Oba's correction (Phys. Rev. B 89, 195205), by our own code, with the static permittivity. Band edges are the perfect crystal's in the same functional, a hybrid's from a coarse mesh plus r²SCAN's change to a fine one, and they aren't shifted to the measured gap. As a check of the size, r²SCAN's lowest structures were relaxed again in the large cell. There is no spin–orbit coupling, dispersion term or vibrational energy. Each run's spin is collinear and fixed. Open shells with no net spin were tried only on dangling bonds in a covalent crystal, or where some moments had turned over by themselves. Holes on separate anions were mostly tried only with parallel spins, so their net spin is undecided.", "known_error": "Against 60 measured levels of pairs, most of them in Si and none a deep one in an oxide, this method's HSE06 missed by 0.09 eV on average and by at most 0.42, so close levels or spins may be in the wrong order, and 14 of the 60 came out metastable or at or beyond a band's edge. Against 18 measured binding energies HSE06 missed by 0.21 eV on average and by at most 0.74, nearly always binding too strongly. Other functionals' values weren't checked against measurements. Levels in wide-gap oxides and nitrides are probably less sure, since they move with the share of exact exchange. The large cell moved about 95% of r²SCAN's levels and bindings by 0.09 eV or less, though it tends to move a layered host's further. Searching 61 defects again, with three times the random moves, found a lower state in HSE06 for 5 of them, by 0.2 to 0.5 eV, and at 7 of 183 stable charges.", "definitions": "The two parts are nearest neighbours of their kinds of site, and an interstitial lies beside its partner or on an atom beside it. A binding energy is the separate parts' energy less the pair's, so it's positive where they attract. At a fixed charge the parts share it in the cheapest way that their counted states allow, which may leave a hole (h⁺) or an electron (e⁻) to the crystal. At a given Fermi level each has its own stable charge, and electrons come and go at that level. A neutral defect is the lowest of its neutral state and its charged ones with their carriers given to the crystal, at the band's edge or self-trapped. Each charge has the lowest sites, shape and spin that were found for it, so a level may join states on unlike sites. Levels are thermodynamic. Stable charges, structures and unlabelled values are HSE06's. A level at or just beyond an edge is of a localised state, and may lie inside the real gap, above all where HSE06's is too narrow. Another functional's values are for the same charges, from its own valence band, and may lie outside its own gap. They're left out where no such state was obtained in it, or its lowest isn't counted. A state isn't counted if a carrier has over 30% of its weight spread on the far half of the atoms, so shallow, hydrogen-like levels are missing, and such a donor or acceptor shows as charged across the gap. Nor is one in which the host breaks down at an extreme charge, by joining its anions with more holes than the parts bring or by further atoms leaving their sites, though most that have a milder charge's shape do count, as do most pairs with v_O at +2. Such states weren't searched in full. A state's energy is its cell's less the perfect cell's, with its electrons exchanged at the valence band's top and no reservoir for its atoms. Its nearest atoms are in Å from its middle. An atom's moment is the spin in its share of the cell, which can be a neighbour's dangling bond's. A small v is a vacancy.", "notes_with_values_in_HSE06_unless_they_name_another_method": ["Some of these results are doubtful; see the notes after them."], "band_gap_eV": {"HSE06": 1.35, "r2SCAN": 1.03}, "binding_energies": {"at_fixed_charge": [{"reaction": "Be_In(-1) + Zn_In(-1) + 2 h⁺ → Be_In–Zn_In(0)", "binding_eV": {"HSE06": 0.46}}, {"reaction": "Be_In(-1) + Zn_In(-1) → Be_In–Zn_In(-2)", "binding_eV": {"HSE06": -0.32, "r2SCAN": -0.33, "r2SCAN_in_the_large_cell": -0.32}}], "by_fermi_level_in_HSE06": [{"fermi_level": "the valence band's top", "reaction": "Be_In(-1) + Zn_In(-1) → Be_In–Zn_In(0) + 2 e⁻", "binding_eV": {"HSE06": 0.46}}, {"fermi_level": "mid-gap", "reaction": "Be_In(-1) + Zn_In(-1) → Be_In–Zn_In(-2)", "binding_eV": {"HSE06": -0.32}}, {"fermi_level": "the conduction band's bottom", "reaction": "Be_In(-1) + Zn_In(-1) → Be_In–Zn_In(-2)", "binding_eV": {"HSE06": -0.32}}], "between_neutral_defects_in_HSE06": {"binding_eV": {"HSE06": 0.46}, "with_their_carriers_in_the_crystal": ["Be_In(-1)", "Zn_In(-1)"]}, "further_apart_in_r2SCAN": {"charge": -2, "about": "Some pairings beyond nearest neighbours, on the nearest pair's kinds of site, each relaxed once at its spin, with no search. A negative energy means that it's bound more strongly.", "pairings": [{"sites_apart_Å": 5.91, "energy_above_the_nearest_pair_eV": {"r2SCAN": -0.12}}]}}, "stable_charges_in_HSE06": [0, -2], "charge_transition_levels": [{"transition": "(0/-2)", "above_valence_band_eV": {"HSE06": 0.39, "r2SCAN": 0.09, "r2SCAN_in_the_large_cell": 0.08}, "below_conduction_band_in_HSE06_eV": 0.96}], "parts_alone": {"Be_In": {"stable_charges_in_HSE06": [-1], "charge_transition_levels": []}, "Zn_In": {"stable_charges_in_HSE06": [-1], "charge_transition_levels": []}}, "states": [{"method": "HSE06, with r²SCAN's change to the finer mesh in its energy", "charge": 0, "stable_for_fermi_levels_eV": [0.0, 0.39], "net_spin_μB": 0, "structure": "One Be lies 0.30 Å from a 4-fold site of In, with 4 P at 2.18 to 2.24 Å. One Zn lies 0.54 Å from a 4-fold site of In, with 3 P at 2.34 to 2.35 Å. One P lies between the sites, with 1 Be at 2.18 Å, 1 P at 2.25 Å and 2 In at 2.61 to 2.62 Å. A 4-fold site of P is empty, 2.73 Å from the Be, 3.10 Å from the Zn and 1.00 Å from the P. Of the host's other atoms, these have drawn apart: In–P from 2.56 to 3.85 Å.", "energy_eV": {"HSE06": 7793.706}, "of_which_Kumagai_Oba_correction_eV": 0, "nearest_atoms": ["Be -1.37 0.91 1.37", "Zn 1.88 0.94 -1.88", "P -0.61 -0.99 0.60", "P -2.70 2.01 0.04", "P -0.04 2.01 2.70", "P -2.20 -1.00 2.20", "P 0.14 2.05 -3.00", "P 2.99 2.05 -0.14", "P 3.00 -0.80 -3.00", "In 1.45 -2.34 1.47", "In -1.48 -2.34 -1.46"], "next_state_found": {"method": "HSE06", "higher_by_eV": {"HSE06": 0.33}, "net_spin_μB": 0, "structure": "One P lies between the sites, with 1 P at 2.27 Å, 1 Zn at 2.37 Å and 2 In at 2.59 Å. One Be lies 0.61 Å from a 4-fold site of In, with 3 P at 2.16 to 2.17 Å. One Zn lies 0.44 Å from a 4-fold site of In, with 4 P at 2.33 to 2.52 Å. A 4-fold site of P is empty, 1.09 Å from the P, 3.17 Å from the Be and 2.80 Å from the Zn. Of the host's other atoms, these have drawn apart: In–P from 2.56 to 3.74 Å."}}, {"method": "HSE06, with r²SCAN's change to the finer mesh in its energy", "charge": -2, "stable_for_fermi_levels_eV": [0.39, 1.35], "net_spin_μB": 0, "structure": "One Be lies on a 4-fold site of In, with 4 P at 2.24 to 2.28 Å. One Zn lies on a 4-fold site of In, with 4 P at 2.43 to 2.46 Å. Those two atoms are 4.01 Å apart.", "energy_eV": {"HSE06": 7794.491}, "of_which_Kumagai_Oba_correction_eV": 0.498, "nearest_atoms": ["Be -1.42 0.00 1.42", "Zn 1.42 0.00 -1.42", "P -0.08 -1.20 0.07", "P -0.14 1.33 2.74", "P -2.75 1.33 0.14", "P -2.75 -1.28 2.75", "P 2.89 1.42 -0.10", "P 0.10 1.42 -2.90", "P 2.87 -1.36 -2.87"]}], "search": {"charges_tried": [-4, -3, -2, -1, 0, 1, 2], "r2SCAN_relaxations_in_the_small_cell": 333, "r2SCAN_relaxations_in_the_main_cell": 19, "HSE06_relaxations": 5}, "host_crystal": {"lattice": "relaxed in r²SCAN", "primitive_cell_Å": ["2.9536 -2.9536 0.0000", "-2.9536 0.0000 -2.9536", "2.9536 2.9536 0.0000"], "atoms_Å": ["In 0.0000 0.0000 0.0000", "P 1.4768 -1.4768 -1.4768"], "static_permittivity_in_r2SCAN_xx_yy_zz": [12.7, 12.7, 12.7], "supercells": {"small": {"atoms": 64, "nearest_image_Å": 11.8}, "main": {"atoms": 216, "nearest_image_Å": 17.7, "matrix": [[-3, -6, -3], [-3, 0, 3], [-3, 0, -3]], "k_point": [0.23, -0.23, -0.25]}, "large": {"atoms": 512, "nearest_image_Å": 23.6}}}, "notes_on_the_results": {"notes_with_values_in_HSE06_unless_they_name_another_method": ["Be_In–Zn_In(0) has more of the host's atoms off their sites than at -2, so its further carriers may be held by the rearranged host as much as by the defect."]}, "run_times": ["search of many r²SCAN relaxations, four at a time, in the small cell, 11 runs (64 atoms): 921 to 1,943 s each on 16 vCPUs (AMD EPYC).", "r²SCAN relaxation, in the main cell, 21 runs: 4 to 17 s each on one H100.", "HSE06 band edges, in the primitive cell (2 atoms): 10 s on 32 vCPUs (AMD EPYC).", "r²SCAN band edges, in the primitive cell, 2 runs (2 atoms): 5 to 24 s each on 32 vCPUs (AMD EPYC).", "HSE06 relaxation, in the main cell, 6 runs: 12 to 16 s each on one H100.", "r²SCAN single point, in the main cell on 2×2×2 k-points, 8 runs: 8 to 9 s each on one H100.", "r²SCAN single point, in the main cell, 2 runs: 4 s each on one H100.", "r²SCAN relaxation, in the large cell, 3 runs: 12 to 20 s each on one H100."]}